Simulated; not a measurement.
{"formula": "Co22B6Sb", "space_group": "Fm-3m", "property": "orbital make-up of the electronic states", "method": {"name": "r²SCAN, with Löwdin's projections of the states", "program": "our DFT code", "known_error": "In our tests on 61 crystals, our DFT code and VASP agreed within 0.05 eV on a centre and 1 point on a share nine times in ten, but another choice of orbitals often changes a share by 10 to 60% of itself, and typically moves a centre by 0.1 eV, or by 0.3 for an early metal's d and 0.7 for a metal's p."}, "notes": ["Our DFT code projects the states on free atoms' orbitals, made orthogonal by Löwdin's method, and our own script averages over energy, so counts and shares are approximate.", "A shell's centre is the mean energy of the middle 80% of its filled states, over all its element's atoms, and its marks are the means around their 10% and 90% points. Its count includes its share of the bonds, so a formally empty shell has one too.", "Energies are from the Fermi level, and states are counted down to −12 eV, or −17 for B 2p, Sb 5s and Sb 5p. A shell may have gaps between its marks, so its centre is a mean and needn't be a level. Weight in a distant band can pull a mark far out, and the centre too.", "Densities of states are of both spins, and are converged to about 5%, except beside narrow peaks and in dips. Those at the Fermi level are averaged over about 0.1 eV, so beside a steep edge they take in its tail.", "The rest of the states lies in shells that aren't named, such as most elements' outer s, or in no orbital, as between the atoms. Most metals' empty p shells aren't projected on, so their neighbours' counts and shares take in part of that weight.", "These states are calculated without spin–orbit coupling, which would split Sb 5p.", "The remaining notes are on the crystal's structure and ground state.", "r²SCAN puts the magnetic metals Cr, Fe and Co too low in energy beside many of their compounds, so one that has been made can seem unstable, most of all where that element is among its competing phases.", "r²SCAN can give a metal moments that are too large, or that the real one lacks, and can choose the wrong order."], "values": {"filled_shells": {"Co 3d": {"electrons_per_atom": 7.8, "centre_eV": -2.68, "lower_mark_eV": -4.9, "upper_mark_eV": -0.7}, "B 2p": {"electrons_per_atom": 2.8, "centre_eV": -4.68, "lower_mark_eV": -7.2, "upper_mark_eV": -1.7}, "Sb 5s": {"electrons_per_atom": 1.5, "centre_eV": -11.36, "lower_mark_eV": -13.2, "upper_mark_eV": -4.4}, "Sb 5p": {"electrons_per_atom": 3.5, "centre_eV": -5.67, "lower_mark_eV": -9.8, "upper_mark_eV": -1.4}}, "states_at_the_fermi_level_per_eV_per_atom": 0.53, "mean_states_per_eV_per_atom_in_ranges_from_the_fermi_level": {"−1.5 to 0 eV": 0.94, "−0.3 to 0 eV": 1.05, "0 to 0.3 eV": 0.49, "0 to 1.5 eV": 0.78}, "shares_at_the_fermi_level_percent": {"Co 3d": 80, "B 2p": 8, "Sb 5p": 2, "the rest": 10}, "states_at_the_fermi_level_per_eV_per_atom_of_its_element": {"Co 3d": 0.56, "B 2p": 0.2, "Sb 5s": 0.012, "Sb 5p": 0.27}}, "structure": {"cell": {"a": 10.471}, "sites": [["Co", "8c", 0.25, 0.25, 0.25], ["Co", "32f", 0.3801, 0.3801, 0.3801], ["Co", "48h", 0, 0.1736, 0.1736], ["B", "24e", 0.279, 0, 0], ["Sb", "4a", 0, 0, 0]], "relaxed_in": "r²SCAN", "starting_structure": "a calculated one from the Materials Project"}, "ground_state": {"method": "r²SCAN", "program": "our DFT code", "energy_above_hull_meV_per_atom": 88, "magnetic_order": "ferromagnetic"}, "notes_on_the_results": {"notes": ["Within 1.5 eV of the Fermi level the density of states, per eV and atom and averaged over about 0.1 eV, is highest (1.42) at the lower end of that range. Within 1.5 eV of the Fermi level it is lowest (0.44) at +0.10 eV."]}, "run_times": {"this_property": ["Our DFT code, r²SCAN single point with density of states (29 atoms, 6×6×6 k-mesh, 11×11×11 k-mesh for the density of states, spin-polarised): 81 s on 16 vCPUs (AMD EPYC)."]}}